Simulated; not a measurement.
{"formula": "BaAl2(P2O7)2", "space_group": "P-1", "property": "large polarons", "method": {"name": "r²SCAN, by Fröhlich's model and Feynman's solution of it, from the band masses, the Born charges and the vibrations at Γ", "program": "dft", "known_error": "In our tests on six simple semiconductors and halides, the electrons' coupling lay within 20% of the value that follows from measurements in five (listed by Devreese, arXiv:cond-mat/0004497) and was half of it in CuCl (whose measured phonon we took from memory), and holes, edges of d or f bands and compounds of Pb, Bi or Po weren't tested."}, "notes": ["Masses are in electron masses, at the polar phonons' energy from each band edge, and α is the Fröhlich coupling. The model leaves out short-range forces, which can trap a carrier whatever its α.", "Here k is in the reciprocal vectors of the cell that is given.", "The remaining notes are on the crystal's structure and ground state.", "The gap in r²SCAN is typically 20 to 30% too narrow, by our tests."], "structure": {"cell": {"a": 6.041, "b": 6.088, "c": 7.778, "alpha": 96.59, "beta": 102.3, "gamma": 104.67}, "sites": [["Ba", "1a", 0, 0, 0], ["Al", "2i", 0.3775, 0.6907, 0.2293], ["P", "2i", 0.1808, 0.4648, 0.8073], ["P", "2i", 0.4881, 0.2444, 0.3372], ["O", "2i", 0.0747, 0.6762, 0.2627], ["O", "2i", 0.2259, 0.6382, 0.9772], ["O", "2i", 0.2464, 0.6144, 0.6593], ["O", "2i", 0.3238, 0.3692, 0.2371], ["O", "2i", 0.3328, 0.3001, 0.8288], ["O", "2i", 0.4293, 0.0077, 0.2225], ["O", "2i", 0.4789, 0.2409, 0.5271]], "relaxed_in": "r²SCAN", "starting_structure": "a guess, made by putting other elements into another crystal's structure, and relaxing or resizing it with learned potentials"}, "values": {"electron_frohlich_coupling": 3.19, "electron_polaron_binding_meV": 207, "electron_polaron_mass_m_e": 1.4, "hole_frohlich_coupling": 8.59, "hole_polaron_binding_meV": null, "hole_polaron_mass_m_e": null, "mean_longitudinal_polar_phonon_meV": 62}, "ground_state": {"method": "r²SCAN", "program": "dft", "energy_above_hull_meV_per_atom": 0, "magnetic_order": "none"}, "notes_on_the_results": {"notes": ["ε∞ is 2.53 and ε₀ is 6.60, and 1/ε∞ − 1/ε₀, as a mean over directions, is 0.243. The longitudinal polar modes that screen most lie between 15 and 152 meV. One mean stands for them only roughly.", "Electrons, at Γ: the conductivity mass is 0.68, and α uses ⟨√m⟩² = 0.66. Summed over the polar modes, α is 3.19, and with a mean phonon of 62 meV the length √(ħ/2mω) is 9.7 Å. The polaron is bound by 207 meV, and its mass is 1.4.", "Holes, at the zone-boundary point k = (0, 0.5, −0.5): the conductivity mass is 4.4, and α uses ⟨√m⟩² = 4.9. Summed over the polar modes, α is 8.59, and with a mean phonon of 63 meV the length √(ħ/2mω) is 3.5 Å. The polaron is bound by 674 meV, and its mass is 480. With the band's anisotropy, the coupling adds to the polaron's mass, to first order, as α = 12.05 would in a round band. By direction and band, the masses run from about 1.6 to 49 or more, so one mass stands for them only roughly. The polaron's binding and mass count as no value, since so strongly coupled a carrier may well trap itself and hop, which a large polaron's model doesn't describe. Many carriers would lie further from the edge than the band was followed, so the conductivity mass and the polaron's mass are rough.", "Each band within 0.12 eV of an edge is calculated out to 0.4 Å⁻¹ from it, and interpolated smoothly between the calculated directions. The conductivity mass is from the carriers' mean squared speed in those bands, by Boltzmann's weights. Their kT is set to two fifths of the phonons' energy, so that a parabolic band's current would be carried at that energy.", "For the coupling and the range of masses, a band is taken as a parabola in each direction, which understates α and the polaron's mass where it flattens further out. Where it doesn't reach the phonons' energy, the parabola is fitted where it comes nearest to that, and is rough. In the coupling, a split-off band counts by its Boltzmann factor at 300 K, or is left out if it's over 0.04 eV away and flat in some direction. A polaron's mass is the conductivity mass times the factor that Feynman's whole solution gives for the ellipsoid that best fits its band."]}, "run_times": {"this_property": ["r²SCAN DFPT Γ-point phonons, permittivity and Born charges with their ground state (21 atoms, 45 k-points, further k-points of its own for the field's response): 46 s on 16 vCPUs (AMD EPYC).", "r²SCAN single point with band energies, 4 runs (21 atoms, 45 k-points): from 7 s (bands at 15 k-points) to 13 s (bands at 189 k-points) on 16 vCPUs (Intel Xeon), summing to 41 s.", "Together these used 23 vCPU-minutes."]}}